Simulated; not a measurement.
{"material": "amorphous Al₀.₇Y₀.₃O₁.₀₉N₀.₂₇ on GaN", "family": "amorphous insulators on GaN and silicon carbide", "design": {"channel": "GaN", "host": "Al", "guest": "Y", "share": 0.3, "nitrogen": 0.2}, "what": "one periodic stack of amorphous Al₀.₇Y₀.₃O₁.₀₉N₀.₂₇ and GaN(0001), with two interfaces", "formula": "Al37Ga120Y16H18N137O63", "method": "Quenched from the melt with the learned potential PET-MAD, and partly relaxed in r²SCAN with the channel's inner planes held. The barriers use this stack's line-up, HSE06 edges for the channel, and dielectric-dependent PBE0 edges for the vibrating glass. The channel is two mirrored halves, whose backs are capped with hydrogen and face each other across a gap.", "check_against_measurements": {"summary": "Barriers for holes were compared with 18 photoemission values from three groups, mostly of simple oxides on GaN. A change of insulator within one group's values was 0.63 eV off, against 1.03 eV for predicting no change, but among the metal oxides alone it was hardly better than predicting no change. Barriers for electrons failed the same check (1.6 eV off, no better than no change), and oxynitrides, the interface's own dipole and the other properties are unchecked.", "properties": {"barrier for holes": {"bar": "missed, with an error in a change of 0.63 eV, where 0.5 was allowed and predicting no change gives 1.03", "least_change_taken_as_resolved": "0.65 eV"}}, "failed": {"barrier for electrons": "an error in a change of 1.63 eV, against a bar of 0.50 and 1.60 for predicting no change"}}, "known_limit": "Against 12 measured cases on GaN and SiC, ten of this method's conduction edges were within about 0.8 eV, as often high as low. MgO's was about 3 eV too low, and that of an oxide of Al and Ti 1.5 eV too high. So a change in the barrier for electrons between insulators was no better than predicting none.", "caveats": ["By our own rule, a cell is partly crystallised if its cations' strongest Bragg peak is over half a perfect crystal's. Glassy ones have 0.15 to 0.4 of it, and some lie between.", "The hybrid's gaps of these glasses can miss those of real films by about 2 eV either way. Silica's is 9.9 eV against a measured 8.9 (Afanas'ev and Stesmans, 2000), and MgO's barriers on GaN are 2.3 eV for holes and 0.1 for electrons, against a measured 1.2 and 2.8 (Supardan and colleagues, 2019)."], "against_photoemission": "This very pair wasn't compared. In the check's Al₂O₃ on GaN, the insulator's conduction edge over the channel's valence edge is 0.13 eV above the median of 3 series of measurements (whose values span 0.8 eV), and the barrier for holes is within 0.1 eV of the median of 2 series of measurements (whose values span 0.8 eV). Nitrogen moves the valence edge, and this design may miss by another amount.", "quench_ps": 13.8, "partly_crystallised": false, "strongest_bragg_peak_of_the_cations": 0.192, "barriers_ev": {"electrons": 2.283, "holes": -0.172}, "r2scan_gap_at_one_k_point_ev": 0.906, "largest_force_left_ev_angstrom": 0.104, "structure_from_learned_potential": {"lattice_angstrom": [[9.567, 5.524, 0.0], [-9.567, 5.524, 0.0], [0.0, 0.0, 47.3]], "sites_fractional": [["Ga", 0.0056, 0.5039, 0.5934], ["Ga", 0.1687, 0.831, 0.5908], ["Ga", 0.0048, 0.9996, 0.5894], ["Ga", 0.1697, 0.3313, 0.5919], ["Ga", 0.3372, 0.6684, 0.5983], ["Ga", 0.339, 0.1674, 0.5929], ["Ga", 0.499, 0.5054, 0.5924], ["Ga", 0.6744, 0.8337, 0.5937], ["Ga", 0.5077, 0.9996, 0.5915], ["Ga", 0.6732, 0.3312, 0.5917], ["Ga", 0.833, 0.6639, 0.5913], ["Ga", 0.8426, 0.1717, 0.5947], ["N", 0.1731, 0.6667, 0.5802], ["N", 0.3388, 0.9997, 0.5795], ["N", 0.173, 0.1672, 0.5785], ["N", 0.3314, 0.5027, 0.5796], ["N", 0.5036, 0.8283, 0.581], ["N", 0.5055, 0.337, 0.5813], ["N", 0.6685, 0.6672, 0.5788], ["N", 0.8376, 0.0032, 0.5796], ["N", 0.6739, 0.1666, 0.5788], ["N", 0.8381, 0.4989, 0.5789], ["N", 0.0006, 0.8298, 0.5784], ["N", 0.0042, 0.337, 0.5801], ["Ga", 0.1682, 0.6657, 0.5386], ["Ga", 0.3342, 0.0001, 0.538], ["Ga", 0.1679, 0.1674, 0.5375], ["Ga", 0.3328, 0.5013, 0.5385], ["Ga", 0.4996, 0.831, 0.5391], ["Ga", 0.5007, 0.334, 0.5386], ["Ga", 0.6667, 0.667, 0.5379], ["Ga", 0.8327, 0.0004, 0.5382], ["Ga", 0.668, 0.1665, 0.5379], ["Ga", 0.8343, 0.4998, 0.5378], ["Ga", 0.9998, 0.8324, 0.5373], ["Ga", 1.0, 0.3336, 0.5385], ["N", 0.0, 0.5, 0.5247], ["N", 0.1667, 0.8333, 0.5247], ["N", 0.0, 0.0, 0.5247], ["N", 0.1667, 0.3333, 0.5247], ["N", 0.3333, 0.6667, 0.5247], ["N", 0.3333, 0.1667, 0.5247], ["N", 0.5, 0.5, 0.5247], ["N", 0.6667, 0.8333, 0.5247], ["N", 0.5, 0.0, 0.5247], ["N", 0.6667, 0.3333, 0.5247], ["N", 0.8333, 0.6667, 0.5247], ["N", 0.8333, 0.1667, 0.5247], ["Ga", 0.0, 0.5, 0.4834], ["Ga", 0.1667, 0.8333, 0.4834], ["Ga", 0.0, 0.0, 0.4834], ["Ga", 0.1667, 0.3333, 0.4834], ["Ga", 0.3333, 0.6667, 0.4834], ["Ga", 0.3333, 0.1667, 0.4834], ["Ga", 0.5, 0.5, 0.4834], ["Ga", 0.6667, 0.8333, 0.4834], ["Ga", 0.5, 0.0, 0.4834], ["Ga", 0.6667, 0.3333, 0.4834], ["Ga", 0.8333, 0.6667, 0.4834], ["Ga", 0.8333, 0.1667, 0.4834], ["N", 0.1667, 0.6667, 0.4698], ["N", 0.3333, 1.0, 0.4698], ["N", 0.1667, 0.1667, 0.4698], ["N", 0.3333, 0.5, 0.4698], ["N", 0.5, 0.8333, 0.4698], ["N", 0.5, 0.3333, 0.4698], ["N", 0.6667, 0.6667, 0.4698], ["N", 0.8333, 1.0, 0.4698], ["N", 0.6667, 0.1667, 0.4698], ["N", 0.8333, 0.5, 0.4698], ["N", 0.0, 0.8333, 0.4698], ["N", 1.0, 0.3333, 0.4698], ["Ga", 0.1667, 0.6667, 0.4285], ["Ga", 0.3333, 1.0, 0.4285], ["Ga", 0.1667, 0.1667, 0.4285], ["Ga", 0.3333, 0.5, 0.4285], ["Ga", 0.5, 0.8333, 0.4285], ["Ga", 0.5, 0.3333, 0.4285], ["Ga", 0.6667, 0.6667, 0.4285], ["Ga", 0.8333, 1.0, 0.4285], ["Ga", 0.6667, 0.1667, 0.4285], ["Ga", 0.8333, 0.5, 0.4285], ["Ga", 0.0, 0.8333, 0.4285], ["Ga", 1.0, 0.3333, 0.4285], ["N", 0.0, 0.5, 0.4149], ["N", 0.1667, 0.8333, 0.4149], ["N", 0.0, 0.0, 0.4149], ["N", 0.1667, 0.3333, 0.4149], ["N", 0.3333, 0.6667, 0.4149], ["N", 0.3333, 0.1667, 0.4149], ["N", 0.5, 0.5, 0.4149], ["N", 0.6667, 0.8333, 0.4149], ["N", 0.5, 0.0, 0.4149], ["N", 0.6667, 0.3333, 0.4149], ["N", 0.8333, 0.6667, 0.4149], ["N", 0.8333, 0.1667, 0.4149], ["Ga", 0.0, 0.5, 0.3736], ["Ga", 0.1667, 0.8333, 0.3736], ["Ga", 0.0, 0.0, 0.3736], ["Ga", 0.1667, 0.3333, 0.3736], ["Ga", 0.3333, 0.6667, 0.3736], ["Ga", 0.3333, 0.1667, 0.3736], ["Ga", 0.5, 0.5, 0.3736], ["Ga", 0.6667, 0.8333, 0.3736], ["Ga", 0.5, 0.0, 0.3736], ["Ga", 0.6667, 0.3333, 0.3736], ["Ga", 0.8333, 0.6667, 0.3736], ["Ga", 0.8333, 0.1667, 0.3736], ["N", 0.1667, 0.6667, 0.36], ["N", 0.3333, 1.0, 0.36], ["N", 0.1667, 0.1667, 0.36], ["N", 0.3333, 0.5, 0.36], ["N", 0.5, 0.8333, 0.36], ["N", 0.5, 0.3333, 0.36], ["N", 0.6667, 0.6667, 0.36], ["N", 0.8333, 1.0, 0.36], ["N", 0.6667, 0.1667, 0.36], ["N", 0.8333, 0.5, 0.36], ["N", 0.0, 0.8333, 0.36], ["N", 1.0, 0.3333, 0.36], ["H", 0.3333, 1.0, 0.3385], ["H", 0.1667, 0.1667, 0.3385], ["H", 0.3333, 0.5, 0.3385], ["H", 0.5, 0.8333, 0.3385], ["H", 0.6667, 0.6667, 0.3385], ["H", 0.6667, 0.1667, 0.3385], ["H", 0.8333, 0.5, 0.3385], ["H", 0.0, 0.8333, 0.3385], ["H", 1.0, 0.3333, 0.3385], ["Ga", 0.9992, 0.4997, 0.0077], ["Ga", 0.1631, 0.8384, 0.0014], ["Ga", 0.9982, 0.0009, 0.997], ["Ga", 0.1725, 0.3373, 0.9982], ["Ga", 0.3317, 0.6692, 0.9966], ["Ga", 0.336, 0.1704, 0.0068], ["Ga", 0.5077, 0.5068, 0.9974], ["Ga", 0.6708, 0.8354, 0.9983], ["Ga", 0.5024, 0.0014, 0.0065], ["Ga", 0.6712, 0.3362, 0.9972], ["Ga", 0.838, 0.6708, 0.9985], ["Ga", 0.8348, 0.1661, 0.0008], ["N", 0.1669, 0.6701, 0.0131], ["N", 0.3365, 0.003, 0.0149], ["N", 0.1672, 0.1676, 0.0131], ["N", 0.3378, 0.5062, 0.0116], ["N", 0.4984, 0.8326, 0.0131], ["N", 0.5057, 0.336, 0.0128], ["N", 0.6688, 0.6679, 0.0137], ["N", 0.8368, 0.0035, 0.0141], ["N", 0.6678, 0.1703, 0.0134], ["N", 0.8318, 0.4988, 0.0139], ["N", 0.0006, 0.8393, 0.0146], ["N", 0.0047, 0.3347, 0.0139], ["Ga", 0.169, 0.6688, 0.0554], ["Ga", 0.3327, 0.9994, 0.0568], ["Ga", 0.1639, 0.1658, 0.0551], ["Ga", 0.3346, 0.5011, 0.0535], ["Ga", 0.5007, 0.831, 0.055], ["Ga", 0.5027, 0.3362, 0.055], ["Ga", 0.6669, 0.6668, 0.0542], ["Ga", 0.8339, 0.9993, 0.0546], ["Ga", 0.6685, 0.1691, 0.0554], ["Ga", 0.8314, 0.5008, 0.0554], ["Ga", 0.9984, 0.8341, 0.0549], ["Ga", 0.0011, 0.332, 0.0557], ["N", 0.0, 0.5, 0.0684], ["N", 0.1667, 0.8333, 0.0684], ["N", 0.0, 0.0, 0.0684], ["N", 0.1667, 0.3333, 0.0684], ["N", 0.3333, 0.6667, 0.0684], ["N", 0.3333, 0.1667, 0.0684], ["N", 0.5, 0.5, 0.0684], ["N", 0.6667, 0.8333, 0.0684], ["N", 0.5, 0.0, 0.0684], ["N", 0.6667, 0.3333, 0.0684], ["N", 0.8333, 0.6667, 0.0684], ["N", 0.8333, 0.1667, 0.0684], ["Ga", 0.0, 0.5, 0.1098], ["Ga", 0.1667, 0.8333, 0.1098], ["Ga", 0.0, 0.0, 0.1098], ["Ga", 0.1667, 0.3333, 0.1098], ["Ga", 0.3333, 0.6667, 0.1098], ["Ga", 0.3333, 0.1667, 0.1098], ["Ga", 0.5, 0.5, 0.1098], ["Ga", 0.6667, 0.8333, 0.1098], ["Ga", 0.5, 0.0, 0.1098], ["Ga", 0.6667, 0.3333, 0.1098], ["Ga", 0.8333, 0.6667, 0.1098], ["Ga", 0.8333, 0.1667, 0.1098], ["N", 0.1667, 0.6667, 0.1234], ["N", 0.3333, 1.0, 0.1234], ["N", 0.1667, 0.1667, 0.1234], ["N", 0.3333, 0.5, 0.1234], ["N", 0.5, 0.8333, 0.1234], ["N", 0.5, 0.3333, 0.1234], ["N", 0.6667, 0.6667, 0.1234], ["N", 0.8333, 1.0, 0.1234], ["N", 0.6667, 0.1667, 0.1234], ["N", 0.8333, 0.5, 0.1234], ["N", 0.0, 0.8333, 0.1234], ["N", 1.0, 0.3333, 0.1234], ["Ga", 0.1667, 0.6667, 0.1647], ["Ga", 0.3333, 1.0, 0.1647], ["Ga", 0.1667, 0.1667, 0.1647], ["Ga", 0.3333, 0.5, 0.1647], ["Ga", 0.5, 0.8333, 0.1647], ["Ga", 0.5, 0.3333, 0.1647], ["Ga", 0.6667, 0.6667, 0.1647], ["Ga", 0.8333, 1.0, 0.1647], ["Ga", 0.6667, 0.1667, 0.1647], ["Ga", 0.8333, 0.5, 0.1647], ["Ga", 0.0, 0.8333, 0.1647], ["Ga", 1.0, 0.3333, 0.1647], ["N", 0.0, 0.5, 0.1783], ["N", 0.1667, 0.8333, 0.1783], ["N", 0.0, 0.0, 0.1783], ["N", 0.1667, 0.3333, 0.1783], ["N", 0.3333, 0.6667, 0.1783], ["N", 0.3333, 0.1667, 0.1783], ["N", 0.5, 0.5, 0.1783], ["N", 0.6667, 0.8333, 0.1783], ["N", 0.5, 0.0, 0.1783], ["N", 0.6667, 0.3333, 0.1783], ["N", 0.8333, 0.6667, 0.1783], ["N", 0.8333, 0.1667, 0.1783], ["Ga", 0.0, 0.5, 0.2196], ["Ga", 0.1667, 0.8333, 0.2196], ["Ga", 0.0, 0.0, 0.2196], ["Ga", 0.1667, 0.3333, 0.2196], ["Ga", 0.3333, 0.6667, 0.2196], ["Ga", 0.3333, 0.1667, 0.2196], ["Ga", 0.5, 0.5, 0.2196], ["Ga", 0.6667, 0.8333, 0.2196], ["Ga", 0.5, 0.0, 0.2196], ["Ga", 0.6667, 0.3333, 0.2196], ["Ga", 0.8333, 0.6667, 0.2196], ["Ga", 0.8333, 0.1667, 0.2196], ["N", 0.1667, 0.6667, 0.2332], ["N", 0.3333, 1.0, 0.2332], ["N", 0.1667, 0.1667, 0.2332], ["N", 0.3333, 0.5, 0.2332], ["N", 0.5, 0.8333, 0.2332], ["N", 0.5, 0.3333, 0.2332], ["N", 0.6667, 0.6667, 0.2332], ["N", 0.8333, 1.0, 0.2332], ["N", 0.6667, 0.1667, 0.2332], ["N", 0.8333, 0.5, 0.2332], ["N", 0.0, 0.8333, 0.2332], ["N", 1.0, 0.3333, 0.2332], ["H", 0.3333, 1.0, 0.2547], ["H", 0.1667, 0.1667, 0.2547], ["H", 0.3333, 0.5, 0.2547], ["H", 0.5, 0.8333, 0.2547], ["H", 0.6667, 0.6667, 0.2547], ["H", 0.6667, 0.1667, 0.2547], ["H", 0.8333, 0.5, 0.2547], ["H", 0.0, 0.8333, 0.2547], ["H", 1.0, 0.3333, 0.2547], ["O", 0.1611, 0.2806, 0.9036], ["Y", 0.0811, 0.2263, 0.8624], ["O", 0.5362, 0.3456, 0.7128], ["O", 0.8382, 0.1948, 0.9631], ["O", 0.169, 0.157, 0.7209], ["O", 0.0442, 0.5724, 0.901], ["Y", 0.9409, 0.8757, 0.8816], ["O", 0.5078, 0.8031, 0.8302], ["Y", 0.2478, 0.0713, 0.7553], ["O", 0.0931, 0.8926, 0.7229], ["O", 0.3187, 0.7001, 0.9588], ["N", 0.8593, 0.1671, 0.6358], ["Al", 0.7258, 0.4392, 0.7124], ["N", 0.1167, 0.6995, 0.6895], ["Y", 0.4237, 0.1935, 0.6753], ["O", 0.5153, 0.4756, 0.9598], ["O", 0.7837, 0.906, 0.8022], ["Al", 0.4226, 0.6132, 0.7545], ["O", 0.5168, 0.7451, 0.8933], ["Al", 0.4234, 0.0637, 0.9162], ["Al", 0.5674, 0.0372, 0.7049], ["Y", 0.1815, 0.554, 0.7127], ["O", 0.7613, 0.7392, 0.9134], ["Al", 0.6889, 0.1559, 0.6477], ["N", 0.2133, 0.2426, 0.7743], ["Y", 0.6376, 0.7001, 0.8144], ["N", 0.6806, 0.8462, 0.9597], ["Al", 0.2728, 0.3935, 0.798], ["Al", 0.8272, 0.4902, 0.6448], ["Al", 0.8659, 0.2433, 0.7446], ["O", 0.6174, 0.1813, 0.6799], ["Al", 0.4628, 0.824, 0.8678], ["Al", 0.4647, 0.8665, 0.6556], ["O", 0.6016, 0.6775, 0.7616], ["O", 0.0998, 0.9566, 0.7866], ["Al", 0.8026, 0.4685, 0.7648], ["O", 0.4759, 0.5444, 0.6295], ["Y", 0.3421, 0.347, 0.93], ["O", 0.8025, 0.3611, 0.7344], ["O", 0.283, 0.7317, 0.8585], ["O", 0.7235, 0.8399, 0.6326], ["Al", 0.8102, 0.6002, 0.8533], ["O", 0.1505, 0.421, 0.6751], ["N", 0.1537, 0.6935, 0.7474], ["O", 0.7948, 0.6162, 0.629], ["O", 0.8837, 0.038, 0.8942], ["N", 0.6115, 0.9246, 0.681], ["Al", 0.5235, 0.1225, 0.8484], ["O", 0.7281, 0.5557, 0.8198], ["O", 0.191, 0.8863, 0.9645], ["Al", 0.0339, 0.2587, 0.6583], ["N", 0.8579, 0.6812, 0.9601], ["O", 0.5577, 0.069, 0.9389], ["Al", 0.0207, 0.7083, 0.7264], ["Al", 0.6114, 0.6555, 0.8903], ["O", 0.3771, 0.9781, 0.8313], ["O", 0.5897, 0.0076, 0.8711], ["Y", 0.0012, 0.089, 0.7996], ["O", 0.5528, 0.0072, 0.6294], ["O", 0.1787, 0.0102, 0.6782], ["O", 0.7365, 0.0922, 0.7242], ["Al", 0.8915, 0.4176, 0.8875], ["O", 0.3194, 0.1297, 0.9339], ["Al", 0.1773, 0.2945, 0.741], ["O", 0.433, 0.8712, 0.7806], ["Al", 0.7757, 0.9862, 0.7012], ["N", 0.8268, 0.6076, 0.7368], ["O", 0.6975, 0.3423, 0.9581], ["O", 0.0882, 0.8832, 0.9125], ["O", 0.1733, 0.3248, 0.9602], ["O", 0.1741, 0.3254, 0.6311], ["O", 0.8713, 0.155, 0.8471], ["Al", 0.7747, 0.102, 0.8792], ["O", 0.0697, 0.0353, 0.8455], ["O", 0.4876, 0.1712, 0.8855], ["Y", 0.6527, 0.6407, 0.6581], ["Al", 0.7298, 0.7095, 0.734], ["Y", 0.1592, 0.7359, 0.9307], ["Al", 0.4667, 0.4566, 0.708], ["Al", 0.1516, 0.6861, 0.651], ["O", 0.3986, 0.4102, 0.6741], ["N", 0.3213, 0.6786, 0.6406], ["O", 0.1298, 0.3252, 0.8213], ["O", 0.3634, 0.9385, 0.6688], ["O", 0.5151, 0.2894, 0.8402], ["N", 0.9978, 0.7276, 0.8553], ["Y", 0.8851, 0.3195, 0.8177], ["Al", 0.2384, 0.8934, 0.6967], ["O", 0.321, 0.1375, 0.6316], ["O", 0.7629, 0.4995, 0.6775], ["O", 0.7094, 0.3189, 0.6309], ["N", 0.9477, 0.0771, 0.6796], ["O", 0.0001, 0.5341, 0.634], ["Y", 0.9843, 0.1821, 0.9329], ["Al", 0.1306, 0.6047, 0.7806], ["O", 0.8403, 0.8839, 0.7188], ["O", 0.3506, 0.8817, 0.9102], ["O", 0.0135, 0.9954, 0.6291], ["O", 0.6609, 0.1704, 0.8234], ["Al", 0.3079, 0.4765, 0.6506], ["N", 0.9966, 0.0006, 0.9565], ["Al", 0.8265, 0.8238, 0.9477], ["O", 0.6372, 0.3665, 0.7791], ["Al", 0.1457, 0.9884, 0.9427], ["O", 0.7229, 0.7092, 0.8596], ["O", 0.9942, 0.4533, 0.8549], ["O", 0.3412, 0.457, 0.7312], ["Al", 0.3603, 0.8156, 0.8173], ["O", 0.3953, 0.716, 0.7301], ["O", 0.9489, 0.4895, 0.7846], ["Al", 0.1617, 0.9869, 0.6417], ["Al", 0.0985, 0.6365, 0.8639], ["Y", 0.5111, 0.8419, 0.9352], ["O", 0.0472, 0.3381, 0.7328], ["Y", 0.7025, 0.5174, 0.9326], ["Al", 0.8643, 0.001, 0.6447], ["Y", 0.1464, 0.8975, 0.8265], ["N", 0.753, 0.4608, 0.8808], ["O", 0.6118, 0.6255, 0.7048], ["O", 0.1469, 0.8263, 0.6303], ["Al", 0.3479, 0.8313, 0.747], ["Al", 0.5609, 0.355, 0.8763], ["Al", 0.0402, 0.0056, 0.7033], ["Y", 0.6609, 0.0089, 0.7966], ["N", 0.8641, 0.1799, 0.7801], ["Al", 0.7265, 0.2169, 0.9398], ["O", 0.2747, 0.5461, 0.7797], ["N", 0.8255, 0.2489, 0.906], ["Al", 0.5726, 0.3991, 0.8098], ["N", 0.3919, 0.9877, 0.7242], ["O", 0.1827, 0.7197, 0.8088], ["O", 0.4528, 0.4673, 0.8072], ["N", 0.5139, 0.4663, 0.8975]]}, "structure_after_r2scan": {"lattice_angstrom": [[9.567, 5.524, 0.0], [-9.567, 5.524, 0.0], [0.0, 0.0, 47.3]], "sites_fractional": [["Ga", 0.0, 0.5014, 0.5938], ["Ga", 0.1634, 0.8283, 0.5912], ["Ga", 0.9994, 0.9971, 0.5898], ["Ga", 0.1645, 0.3287, 0.5921], ["Ga", 0.332, 0.6652, 0.5985], ["Ga", 0.3337, 0.1645, 0.5935], ["Ga", 0.4939, 0.503, 0.5927], ["Ga", 0.6696, 0.8308, 0.5939], ["Ga", 0.5026, 0.9969, 0.5916], ["Ga", 0.6683, 0.3288, 0.5922], ["Ga", 0.8277, 0.661, 0.5919], ["Ga", 0.8366, 0.1694, 0.5951], ["N", 0.1681, 0.6641, 0.5803], ["N", 0.3337, 0.9971, 0.5796], ["N", 0.1683, 0.1645, 0.5787], ["N", 0.3264, 0.4997, 0.5795], ["N", 0.4992, 0.8259, 0.5809], ["N", 0.5005, 0.3342, 0.5814], ["N", 0.664, 0.6647, 0.5789], ["N", 0.8329, 0.0011, 0.5796], ["N", 0.6688, 0.1643, 0.5789], ["N", 0.8333, 0.4966, 0.579], ["N", 0.9956, 0.8274, 0.5785], ["N", 0.9994, 0.3348, 0.5802], ["Ga", 0.1677, 0.6655, 0.5388], ["Ga", 0.3338, 1.0, 0.5382], ["Ga", 0.1676, 0.1672, 0.5378], ["Ga", 0.3321, 0.5011, 0.5387], ["Ga", 0.4992, 0.8307, 0.5392], ["Ga", 0.5003, 0.3339, 0.5389], ["Ga", 0.6663, 0.6669, 0.5381], ["Ga", 0.8324, 0.0004, 0.5384], ["Ga", 0.6677, 0.1664, 0.5381], ["Ga", 0.834, 0.4996, 0.5381], ["Ga", 0.9992, 0.8321, 0.5376], ["Ga", 0.9996, 0.3336, 0.5387], ["N", 0.0, 0.5, 0.5247], ["N", 0.1667, 0.8333, 0.5247], ["N", 0.0, 0.0, 0.5247], ["N", 0.1667, 0.3333, 0.5247], ["N", 0.3333, 0.6667, 0.5247], ["N", 0.3333, 0.1667, 0.5247], ["N", 0.5, 0.5, 0.5247], ["N", 0.6667, 0.8333, 0.5247], ["N", 0.5, 0.0, 0.5247], ["N", 0.6667, 0.3333, 0.5247], ["N", 0.8333, 0.6667, 0.5247], ["N", 0.8333, 0.1667, 0.5247], ["Ga", 0.0, 0.5, 0.4834], ["Ga", 0.1667, 0.8333, 0.4834], ["Ga", 0.0, 0.0, 0.4834], ["Ga", 0.1667, 0.3333, 0.4834], ["Ga", 0.3333, 0.6667, 0.4834], ["Ga", 0.3333, 0.1667, 0.4834], ["Ga", 0.5, 0.5, 0.4834], ["Ga", 0.6667, 0.8333, 0.4834], ["Ga", 0.5, 0.0, 0.4834], ["Ga", 0.6667, 0.3333, 0.4834], ["Ga", 0.8333, 0.6667, 0.4834], ["Ga", 0.8333, 0.1667, 0.4834], ["N", 0.1667, 0.6667, 0.4698], ["N", 0.3333, 1.0, 0.4698], ["N", 0.1667, 0.1667, 0.4698], ["N", 0.3333, 0.5, 0.4698], ["N", 0.5, 0.8333, 0.4698], ["N", 0.5, 0.3333, 0.4698], ["N", 0.6667, 0.6667, 0.4698], ["N", 0.8333, 1.0, 0.4698], ["N", 0.6667, 0.1667, 0.4698], ["N", 0.8333, 0.5, 0.4698], ["N", 0.0, 0.8333, 0.4698], ["N", 1.0, 0.3333, 0.4698], ["Ga", 0.1667, 0.6667, 0.4285], ["Ga", 0.3333, 1.0, 0.4285], ["Ga", 0.1667, 0.1667, 0.4285], ["Ga", 0.3333, 0.5, 0.4285], ["Ga", 0.5, 0.8333, 0.4285], ["Ga", 0.5, 0.3333, 0.4285], ["Ga", 0.6667, 0.6667, 0.4285], ["Ga", 0.8333, 1.0, 0.4285], ["Ga", 0.6667, 0.1667, 0.4285], ["Ga", 0.8333, 0.5, 0.4285], ["Ga", 0.0, 0.8333, 0.4285], ["Ga", 1.0, 0.3333, 0.4285], ["N", 0.0, 0.5, 0.4149], ["N", 0.1667, 0.8333, 0.4149], ["N", 0.0, 0.0, 0.4149], ["N", 0.1667, 0.3333, 0.4149], ["N", 0.3333, 0.6667, 0.4149], ["N", 0.3333, 0.1667, 0.4149], ["N", 0.5, 0.5, 0.4149], ["N", 0.6667, 0.8333, 0.4149], ["N", 0.5, 0.0, 0.4149], ["N", 0.6667, 0.3333, 0.4149], ["N", 0.8333, 0.6667, 0.4149], ["N", 0.8333, 0.1667, 0.4149], ["Ga", 0.0, 0.5, 0.3736], ["Ga", 0.1667, 0.8333, 0.3736], ["Ga", 0.0, 0.0, 0.3736], ["Ga", 0.1667, 0.3333, 0.3736], ["Ga", 0.3333, 0.6667, 0.3736], ["Ga", 0.3333, 0.1667, 0.3736], ["Ga", 0.5, 0.5, 0.3736], ["Ga", 0.6667, 0.8333, 0.3736], ["Ga", 0.5, 0.0, 0.3736], ["Ga", 0.6667, 0.3333, 0.3736], ["Ga", 0.8333, 0.6667, 0.3736], ["Ga", 0.8333, 0.1667, 0.3736], ["N", 0.1667, 0.6667, 0.36], ["N", 0.3333, 1.0, 0.36], ["N", 0.1667, 0.1667, 0.36], ["N", 0.3333, 0.5, 0.36], ["N", 0.5, 0.8333, 0.36], ["N", 0.5, 0.3333, 0.36], ["N", 0.6667, 0.6667, 0.36], ["N", 0.8333, 1.0, 0.36], ["N", 0.6667, 0.1667, 0.36], ["N", 0.8333, 0.5, 0.36], ["N", 0.0, 0.8333, 0.36], ["N", 1.0, 0.3333, 0.36], ["H", 0.3333, 1.0, 0.3385], ["H", 0.1667, 0.1667, 0.3385], ["H", 0.3333, 0.5, 0.3385], ["H", 0.5, 0.8333, 0.3385], ["H", 0.6667, 0.6667, 0.3385], ["H", 0.6667, 0.1667, 0.3385], ["H", 0.8333, 0.5, 0.3385], ["H", 0.0, 0.8333, 0.3385], ["H", 1.0, 0.3333, 0.3385], ["Ga", 0.9988, 0.5003, 0.0068], ["Ga", 0.1621, 0.8383, 0.0011], ["Ga", 0.997, 0.0005, 0.9968], ["Ga", 0.1714, 0.3374, 0.9979], ["Ga", 0.3314, 0.67, 0.9965], ["Ga", 0.3356, 0.1701, 0.0056], ["Ga", 0.5064, 0.5062, 0.9972], ["Ga", 0.67, 0.8352, 0.9979], ["Ga", 0.5025, 0.0022, 0.005], ["Ga", 0.6707, 0.3365, 0.9972], ["Ga", 0.8371, 0.6706, 0.9982], ["Ga", 0.8343, 0.1665, 0.0008], ["N", 0.1662, 0.6705, 0.0131], ["N", 0.3364, 0.0031, 0.0144], ["N", 0.1674, 0.168, 0.0129], ["N", 0.3369, 0.5061, 0.0116], ["N", 0.4981, 0.8336, 0.0129], ["N", 0.5049, 0.3355, 0.0127], ["N", 0.6677, 0.6673, 0.0137], ["N", 0.8361, 0.0037, 0.014], ["N", 0.6674, 0.1704, 0.0134], ["N", 0.8315, 0.4989, 0.0139], ["N", 1.0, 0.8391, 0.0146], ["N", 0.004, 0.3353, 0.0138], ["Ga", 0.1687, 0.6685, 0.0551], ["Ga", 0.3331, 0.9997, 0.0562], ["Ga", 0.1641, 0.1658, 0.0546], ["Ga", 0.3347, 0.5012, 0.0532], ["Ga", 0.5005, 0.8315, 0.0545], ["Ga", 0.5025, 0.3359, 0.0546], ["Ga", 0.6669, 0.6668, 0.0539], ["Ga", 0.8338, 0.9993, 0.0544], ["Ga", 0.668, 0.1687, 0.0551], ["Ga", 0.8315, 0.5008, 0.0551], ["Ga", 0.9985, 0.8342, 0.0546], ["Ga", 0.0011, 0.3322, 0.0553], ["N", 0.0, 0.5, 0.0684], ["N", 0.1667, 0.8333, 0.0684], ["N", 0.0, 0.0, 0.0684], ["N", 0.1667, 0.3333, 0.0684], ["N", 0.3333, 0.6667, 0.0684], ["N", 0.3333, 0.1667, 0.0684], ["N", 0.5, 0.5, 0.0684], ["N", 0.6667, 0.8333, 0.0684], ["N", 0.5, 0.0, 0.0684], ["N", 0.6667, 0.3333, 0.0684], ["N", 0.8333, 0.6667, 0.0684], ["N", 0.8333, 0.1667, 0.0684], ["Ga", 0.0, 0.5, 0.1098], ["Ga", 0.1667, 0.8333, 0.1098], ["Ga", 0.0, 0.0, 0.1098], ["Ga", 0.1667, 0.3333, 0.1098], ["Ga", 0.3333, 0.6667, 0.1098], ["Ga", 0.3333, 0.1667, 0.1098], ["Ga", 0.5, 0.5, 0.1098], ["Ga", 0.6667, 0.8333, 0.1098], ["Ga", 0.5, 0.0, 0.1098], ["Ga", 0.6667, 0.3333, 0.1098], ["Ga", 0.8333, 0.6667, 0.1098], ["Ga", 0.8333, 0.1667, 0.1098], ["N", 0.1667, 0.6667, 0.1234], ["N", 0.3333, 1.0, 0.1234], ["N", 0.1667, 0.1667, 0.1234], ["N", 0.3333, 0.5, 0.1234], ["N", 0.5, 0.8333, 0.1234], ["N", 0.5, 0.3333, 0.1234], ["N", 0.6667, 0.6667, 0.1234], ["N", 0.8333, 1.0, 0.1234], ["N", 0.6667, 0.1667, 0.1234], ["N", 0.8333, 0.5, 0.1234], ["N", 0.0, 0.8333, 0.1234], ["N", 1.0, 0.3333, 0.1234], ["Ga", 0.1667, 0.6667, 0.1647], ["Ga", 0.3333, 1.0, 0.1647], ["Ga", 0.1667, 0.1667, 0.1647], ["Ga", 0.3333, 0.5, 0.1647], ["Ga", 0.5, 0.8333, 0.1647], ["Ga", 0.5, 0.3333, 0.1647], ["Ga", 0.6667, 0.6667, 0.1647], ["Ga", 0.8333, 1.0, 0.1647], ["Ga", 0.6667, 0.1667, 0.1647], ["Ga", 0.8333, 0.5, 0.1647], ["Ga", 0.0, 0.8333, 0.1647], ["Ga", 1.0, 0.3333, 0.1647], ["N", 0.0, 0.5, 0.1783], ["N", 0.1667, 0.8333, 0.1783], ["N", 0.0, 0.0, 0.1783], ["N", 0.1667, 0.3333, 0.1783], ["N", 0.3333, 0.6667, 0.1783], ["N", 0.3333, 0.1667, 0.1783], ["N", 0.5, 0.5, 0.1783], ["N", 0.6667, 0.8333, 0.1783], ["N", 0.5, 0.0, 0.1783], ["N", 0.6667, 0.3333, 0.1783], ["N", 0.8333, 0.6667, 0.1783], ["N", 0.8333, 0.1667, 0.1783], ["Ga", 0.0, 0.5, 0.2196], ["Ga", 0.1667, 0.8333, 0.2196], ["Ga", 0.0, 0.0, 0.2196], ["Ga", 0.1667, 0.3333, 0.2196], ["Ga", 0.3333, 0.6667, 0.2196], ["Ga", 0.3333, 0.1667, 0.2196], ["Ga", 0.5, 0.5, 0.2196], ["Ga", 0.6667, 0.8333, 0.2196], ["Ga", 0.5, 0.0, 0.2196], ["Ga", 0.6667, 0.3333, 0.2196], ["Ga", 0.8333, 0.6667, 0.2196], ["Ga", 0.8333, 0.1667, 0.2196], ["N", 0.1667, 0.6667, 0.2332], ["N", 0.3333, 1.0, 0.2332], ["N", 0.1667, 0.1667, 0.2332], ["N", 0.3333, 0.5, 0.2332], ["N", 0.5, 0.8333, 0.2332], ["N", 0.5, 0.3333, 0.2332], ["N", 0.6667, 0.6667, 0.2332], ["N", 0.8333, 1.0, 0.2332], ["N", 0.6667, 0.1667, 0.2332], ["N", 0.8333, 0.5, 0.2332], ["N", 0.0, 0.8333, 0.2332], ["N", 1.0, 0.3333, 0.2332], ["H", 0.3333, 1.0, 0.2547], ["H", 0.1667, 0.1667, 0.2547], ["H", 0.3333, 0.5, 0.2547], ["H", 0.5, 0.8333, 0.2547], ["H", 0.6667, 0.6667, 0.2547], ["H", 0.6667, 0.1667, 0.2547], ["H", 0.8333, 0.5, 0.2547], ["H", 0.0, 0.8333, 0.2547], ["H", 1.0, 0.3333, 0.2547], ["O", 0.1548, 0.2739, 0.9036], ["Y", 0.0742, 0.2226, 0.8622], ["O", 0.5232, 0.3413, 0.7131], ["O", 0.8359, 0.1939, 0.9632], ["O", 0.1592, 0.1536, 0.7205], ["O", 0.0354, 0.5689, 0.9012], ["Y", 0.9331, 0.871, 0.8811], ["O", 0.497, 0.795, 0.8305], ["Y", 0.2356, 0.0674, 0.7557], ["O", 0.0798, 0.8865, 0.7231], ["O", 0.3165, 0.7014, 0.959], ["N", 0.8502, 0.1633, 0.636], ["Al", 0.7133, 0.4348, 0.7131], ["N", 0.102, 0.6928, 0.6897], ["Y", 0.4098, 0.1877, 0.6768], ["O", 0.5108, 0.4716, 0.9599], ["O", 0.7726, 0.8989, 0.8027], ["Al", 0.4099, 0.609, 0.7546], ["O", 0.5081, 0.7378, 0.8935], ["Al", 0.42, 0.0629, 0.9173], ["Al", 0.5546, 0.0311, 0.7052], ["Y", 0.1689, 0.5495, 0.7137], ["O", 0.7551, 0.7346, 0.9133], ["Al", 0.6781, 0.1494, 0.6485], ["N", 0.2024, 0.2377, 0.7742], ["Y", 0.6269, 0.6929, 0.8146], ["N", 0.6754, 0.8412, 0.9595], ["Al", 0.2615, 0.3879, 0.7979], ["Al", 0.8182, 0.486, 0.6455], ["Al", 0.8527, 0.2372, 0.745], ["O", 0.6033, 0.1754, 0.6801], ["Al", 0.4546, 0.8169, 0.8678], ["Al", 0.4537, 0.862, 0.6558], ["O", 0.5886, 0.6722, 0.7616], ["O", 0.0891, 0.9515, 0.7869], ["Al", 0.7889, 0.4618, 0.7654], ["O", 0.4671, 0.5405, 0.6295], ["Y", 0.3364, 0.345, 0.9294], ["O", 0.7888, 0.3552, 0.7348], ["O", 0.2742, 0.7252, 0.8592], ["O", 0.7162, 0.8351, 0.6326], ["Al", 0.8012, 0.5948, 0.8532], ["O", 0.1406, 0.4186, 0.675], ["N", 0.142, 0.69, 0.7479], ["O", 0.7846, 0.6104, 0.6293], ["O", 0.8741, 0.0315, 0.8948], ["N", 0.6024, 0.9228, 0.6806], ["Al", 0.5151, 0.1166, 0.8491], ["O", 0.7163, 0.5475, 0.82], ["O", 0.1872, 0.8849, 0.9643], ["Al", 0.025, 0.2547, 0.6587], ["N", 0.8548, 0.6784, 0.9599], ["O", 0.5521, 0.0675, 0.9409], ["Al", 0.0074, 0.7025, 0.727], ["Al", 0.6045, 0.6504, 0.8902], ["O", 0.3691, 0.9717, 0.832], ["O", 0.5824, 1.0, 0.8717], ["Y", 0.9889, 0.082, 0.8], ["O", 0.5422, 0.0031, 0.6296], ["O", 0.1661, 0.0035, 0.6785], ["O", 0.7242, 0.087, 0.7241], ["Al", 0.8833, 0.413, 0.8876], ["O", 0.3156, 0.1284, 0.9349], ["Al", 0.1647, 0.2892, 0.741], ["O", 0.4217, 0.8655, 0.7811], ["Al", 0.765, 0.9823, 0.7013], ["N", 0.8134, 0.6019, 0.7374], ["O", 0.6968, 0.3423, 0.9583], ["O", 0.0819, 0.8814, 0.9125], ["O", 0.1679, 0.3248, 0.9601], ["O", 0.1652, 0.322, 0.6311], ["O", 0.8634, 0.1477, 0.8472], ["Al", 0.7673, 0.0963, 0.8794], ["O", 0.0605, 0.0298, 0.8456], ["O", 0.4846, 0.168, 0.8864], ["Y", 0.6418, 0.6342, 0.6588], ["Al", 0.7177, 0.7047, 0.7343], ["Y", 0.1535, 0.7337, 0.9301], ["Al", 0.4543, 0.4527, 0.7084], ["Al", 0.1425, 0.6819, 0.6517], ["O", 0.3898, 0.4088, 0.674], ["N", 0.312, 0.6737, 0.6406], ["O", 0.1191, 0.3202, 0.8212], ["O", 0.3483, 0.9282, 0.669], ["O", 0.5042, 0.282, 0.8407], ["N", 0.9886, 0.7222, 0.8552], ["Y", 0.8767, 0.3135, 0.818], ["Al", 0.2252, 0.8866, 0.6972], ["O", 0.3122, 0.1327, 0.6321], ["O", 0.7517, 0.494, 0.678], ["O", 0.7011, 0.3146, 0.6312], ["N", 0.9374, 0.0734, 0.6798], ["O", 0.9912, 0.5307, 0.634], ["Y", 0.9791, 0.1789, 0.9324], ["Al", 0.1184, 0.599, 0.781], ["O", 0.8278, 0.8782, 0.7187], ["O", 0.3472, 0.8821, 0.9108], ["O", 0.0055, 0.9921, 0.6293], ["O", 0.6532, 0.1657, 0.8245], ["Al", 0.2977, 0.4735, 0.6509], ["N", 0.9916, 0.9978, 0.9566], ["Al", 0.8224, 0.8203, 0.9474], ["O", 0.6225, 0.3587, 0.7793], ["Al", 0.1409, 0.9864, 0.9425], ["O", 0.7147, 0.7043, 0.8595], ["O", 0.9869, 0.4474, 0.8554], ["O", 0.328, 0.4529, 0.7311], ["Al", 0.3501, 0.8087, 0.8177], ["O", 0.3838, 0.713, 0.7303], ["O", 0.9364, 0.4841, 0.7849], ["Al", 0.1528, 0.982, 0.6421], ["Al", 0.0896, 0.6311, 0.8639], ["Y", 0.5077, 0.8397, 0.9346], ["O", 0.0334, 0.3315, 0.7327], ["Y", 0.6986, 0.5145, 0.9321], ["Al", 0.8548, 0.9968, 0.6451], ["Y", 0.1369, 0.892, 0.8266], ["N", 0.7454, 0.4563, 0.8808], ["O", 0.601, 0.6205, 0.7049], ["O", 0.1371, 0.8216, 0.6303], ["Al", 0.3365, 0.8274, 0.7475], ["Al", 0.5535, 0.3505, 0.8764], ["Al", 0.0284, 0.0006, 0.7036], ["Y", 0.6499, 0.0029, 0.7974], ["N", 0.8514, 0.1724, 0.7803], ["Al", 0.7225, 0.2146, 0.9402], ["O", 0.2623, 0.5405, 0.7796], ["N", 0.8175, 0.2438, 0.9061], ["Al", 0.56, 0.3916, 0.8102], ["N", 0.3793, 0.9822, 0.7242], ["O", 0.1726, 0.7132, 0.8093], ["O", 0.4409, 0.4603, 0.8074], ["N", 0.5064, 0.4617, 0.8975]]}, "definitions": "The barrier for holes is the channel's valence edge less the insulator's, and that for electrons is the insulator's conduction edge less the channel's. By our own rule, the glass's valence edge passes over one filled level for every 20 anions, which in oxides usually puts it 0.2 to 0.7 eV under the highest, and with nitrogen can put it further. Its conduction edge passes over up to as many empty levels that are spread over fewer than ten atoms.", "run_times": ["r²SCAN and HSE06 on the channel's crystal (4 atoms): 11 s on 16 vCPUs (Intel Xeon).", "melt, quench and vibrations of the glass with PET-MAD, 6 runs (118 atoms): 1,115 to 1,264 s each on 4 vCPUs (Intel Xeon).", "r²SCAN relaxation of the glass in the DFT code, 6 runs (118 atoms): 129 to 328 s each on 16 vCPUs (AMD EPYC, Intel Xeon).", "levels of the glass in the DFT code, once with HSE06 and twice with dielectric-dependent PBE0, 6 runs (118 atoms): 166 to 237 s each on 16 vCPUs (AMD EPYC).", "melt and quench of the insulator on the channel with PET-MAD, 10 runs (301 atoms): 1,020 to 1,540 s each on 16 vCPUs (AMD EPYC, Intel Xeon).", "r²SCAN relaxation of the stack in the DFT code, 10 runs (391 atoms): 407 to 665 s each on 16 vCPUs (AMD EPYC)."]}